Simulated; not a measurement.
{"formula": "ThS2", "space_group": "Pnma", "property": "lattice thermal conductivity", "of": {"temperature_K": 300}, "method": {"name": "the phonons' Boltzmann equation with three-phonon, four-phonon and isotope scattering, and wave-like tunnelling between branches, on forces from r²SCAN", "program": "The DFT code, phono3py 4.13 and FourPhonon 1.3, with our own scripts for the force constants", "known_error": "In our test of r²SCAN near 300 K on 44 crystals that are bonded in three dimensions, it lay typically 13% above single crystals' measured values and 50% above polycrystals', and one in ten was off by a factor of 2."}, "notes": ["The conductivity is a mean over directions, for the perfect lattice as it is at 0 K, whether or not that survives to this temperature.", "The force constants were fitted to the forces in 118 randomly displaced supercells, with Born charges found by perturbation theory with r²SCAN.", "The strongest bonds set the cubic forces' share, which says little of a loosely held atom.", "The carriers' medians are weighted by the heat that each mode carries, and that of the free path needn't be the product of the other two. These medians follow whichever modes still carry the heat, so more scattering can raise them.", "Branches are counted from the lowest at each wavevector.", "The phonons' mesh has 637 wavevectors, and a listed mode's share of the heat is that of all its equivalent wavevectors together. The modes nearest Γ also stand for the longer waves that the mesh misses, so their shares, and those of the lowest frequencies, depend on the mesh.", "Tunnelling between branches is in the conductivity, and is left out of the shares of the heat and of the medians.", "Wavevectors q are in the reciprocal axes of the conventional cell.", "The vibrations are calculated without spin–orbit coupling, which can shift them with such heavy atoms.", "The remaining notes are on the crystal's structure and ground state.", "A real form can lie above another if it is made at high pressure or temperature. DFT can also misrank two forms, as r²SCAN puts rutile above anatase, and hcp Co above bcc.", "The gap in r²SCAN is typically 20 to 30% too narrow, by our tests."], "caution": "Some of these results are doubtful; see the notes after them.", "structure": {"cell": {"a": 7.287, "b": 4.31, "c": 8.648}, "sites": [["Th", "4c", 0.2499, 0.25, 0.1163], ["S", "4c", 0.3605, 0.25, 0.4287], ["S", "4c", 0.4729, 0.25, 0.8354]], "relaxed_in": "r²SCAN", "starting_structure": "a measured one from the Crystallography Open Database"}, "values": {"conductivity_W_per_m_K": 2.6, "conductivity_by_axis_W_per_m_K": {"a": 2.9, "b": 2.6, "c": 2.2}, "isotopically_pure_conductivity_W_per_m_K": 2.6, "conductivity_in_100_nm_grains_W_per_m_K": 1.9, "conductivity_by_axis_within_one_100_nm_grain_W_per_m_K": {"a": 1.9, "b": 2.1, "c": 1.6}, "frequency_below_which_heat_is_carried_in_100_nm_grains_cm-1": {"50%": 56, "90%": 211}, "percent_of_heat_by_the_lowest_three_branches_in_100_nm_grains": 48, "lattice_thermal_diffusivity_mm2_per_s": 1.5, "isochoric_heat_capacity_MJ_per_m3_K": 1.69, "heat_carriers": {"median_free_path_nm": 22, "median_speed_km_per_s": 2.0, "median_lifetime_ps": 10, "percent_of_heat_capacity_that_carries_half_the_heat": 1.2}, "frequency_below_which_heat_is_carried_cm-1": {"50%": 42, "90%": 170}, "percent_of_heat_by_frequency_cm-1": {"0 to 25": 20, "25 to 50": 38, "50 to 75": 16, "75 to 100": 10, "100 to 125": 4, "125 to 150": 1, "150 to 175": 1, "175 to 200": 2, "200 to 225": 2, "225 to 250": 2, "over 250": 4}, "percent_of_heat_by_branch": {"1": 17, "2": 22, "3": 22, "4": 5, "5": 2, "6": 3, "7 to 36": 29}, "modes_that_carry_the_most_heat": [{"branch": 3, "at": "q = (1/7, 0, 0)", "equivalent_wavevectors": 2, "frequency_cm-1": 30, "speed_km_per_s": 4.6, "lifetime_ps": 54, "percent_of_heat": 4.7}, {"branch": 3, "at": "q = (0, 0, 1/7)", "equivalent_wavevectors": 2, "frequency_cm-1": 26, "speed_km_per_s": 4.5, "lifetime_ps": 60, "percent_of_heat": 4.1}, {"branch": 2, "at": "q = (1/7, 1/13, 0)", "equivalent_wavevectors": 4, "frequency_cm-1": 20, "speed_km_per_s": 2.2, "lifetime_ps": 91, "percent_of_heat": 2.9}, {"branch": 3, "at": "q = (0, 1/13, 0)", "equivalent_wavevectors": 2, "frequency_cm-1": 25, "speed_km_per_s": 4.0, "lifetime_ps": 42, "percent_of_heat": 2.4}, {"branch": 2, "at": "q = (1/7, 0, 1/7)", "equivalent_wavevectors": 4, "frequency_cm-1": 21, "speed_km_per_s": 2.4, "lifetime_ps": 58, "percent_of_heat": 2.2}, {"branch": 3, "at": "q = (1/7, 0, 1/7)", "equivalent_wavevectors": 4, "frequency_cm-1": 38, "speed_km_per_s": 4.3, "lifetime_ps": 18, "percent_of_heat": 2.2}, {"branch": 3, "at": "q = (1/7, 1/13, 0)", "equivalent_wavevectors": 4, "frequency_cm-1": 40, "speed_km_per_s": 4.1, "lifetime_ps": 18, "percent_of_heat": 2.0}, {"branch": 2, "at": "q = (1/7, 1/13, 1/7)", "equivalent_wavevectors": 8, "frequency_cm-1": 25, "speed_km_per_s": 2.4, "lifetime_ps": 28, "percent_of_heat": 1.8}], "heat_capacity_weighted_anharmonic_linewidth_percent_of_frequency": 2.2, "cubic_forces_at_classical_thermal_displacements_percent_of_harmonic": 15, "four_phonon_percent_of_heat_carrying_phonons_scattering": 11, "tunnelling_percent_of_conductivity": 7}, "ground_state": {"method": "r²SCAN", "program": "dft", "energy_above_hull_meV_per_atom": 13, "magnetic_order": "none"}, "notes_on_the_results": {"notes": ["The conductivity would be 12% higher without four-phonon scattering, and 1% lower in the relaxation-time approximation.", "Our own correction for the longest sound waves, which phono3py's mesh samples poorly, gives 12% of the conductivity.", "The grains' walls are taken to scatter every phonon. The conductivity in grains includes 0.17 W/(m K) of tunnelling, which was calculated again with the walls' scattering added to the modes' widths. The values by axis within one grain include tunnelling.", "Tunnelling isn't calculated again for the mean values without four-phonon scattering and with one isotope of each element, but is held at 0.17 W/(m K).", "By the fitted force constants, the lowest optical mode at Γ is 44 cm⁻¹, moving the atoms mostly along b, with 90% of its kinetic energy on Th and 10% on S; and the lowest mode of the waves that double the cell, at q = (0, 0, 1/2), is 31 cm⁻¹, moving the atoms mostly along b, with 84% of its kinetic energy on Th and 16% on S. Under 40 cm⁻¹ the fit can be off by tens of cm⁻¹, and can hide a weak instability. A mode can be low because its atoms are heavy, so these shares needn't show which atom is held most loosely.", "A separate calculation of its harmonic spectrum, by frozen waves, found no imaginary mode at its own wavevectors.", "The remaining notes are on the crystal's structure and ground state.", "The crystal lies 13 meV per atom above another structure of this formula, one from Alexandria in space group Fm-3m."]}, "run_times": {"this_property": ["Drawing of randomly displaced supercells: 1 s on 4 vCPUs (AMD EPYC).", "r²SCAN single point, 94 runs: from 8 s (48 atoms, 2×2×2 k-mesh) to 73 s (60 atoms, 24 k-points) on 16 vCPUs (AMD EPYC), summing to 29 min.", "r²SCAN single point, 28 runs: from 23 s to 35 s (both of those: 36 atoms, 2×2×2 k-mesh) on 4 vCPUs (AMD EPYC), summing to 13 min.", "r²SCAN DFPT permittivity and Born charges with their ground state (12 atoms, 90 k-points, further k-points of its own for the field's response): 44 s on 16 vCPUs (AMD EPYC).", "phono3py and FourPhonon, phonon Boltzmann transport with three-phonon scattering and randomly sampled four-phonon processes, after a fit of force constants to given forces (12 atoms, 637 three-phonon q-points): 2.0 min on 16 vCPUs (AMD EPYC).", "Together these used 9.5 vCPU-hours."]}}